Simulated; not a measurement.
{"material": "amorphous SiO₂/largely crystalline HfO₂ with an oxide layer of 75% Be and 25% Ta", "family": "dipole layers between amorphous silica and largely crystalline hafnia", "design": {"dopant": "Be", "codopant": "Ta", "share": 25}, "added_cations_1e14_per_cm2": {"Be": 5.44, "Ta": 1.81}, "method": "Learned potentials made this structure. NEP89 quenched the two films, and PET-MAD relaxed them, and then, with every mass set to 25 u, melted the middle of the stack at 5000 K, held it at 3200 K for 4.5 ps, cooled it to 1400 K in 9 ps and then to 100 K, and relaxed it. r²SCAN at 500 eV (PAW, Γ point, dipole correction) then relaxed it for up to 12 steps, towards 0.12 eV/Å. Atoms tagged 0 stayed where the potentials put them, and those tagged 2 moved as one body. The undoped stacks' and crystalline oxides' values were calculated beforehand in the DFT code, with the same PAW files. A threshold shift is the vacuum step of a blank, which is the same stack with a layer of HfO₂, less this stack's.", "check_against_measurements": "This method missed its check: for six elements, differences between mean shifts were 0.32 V off, where 0.25 was allowed and predicting no change gives 0.44. That supports a large change's direction, and not its size. The other quantities are unchecked. No measured shift was compared for Be.", "limits": "There is no silicon channel, gate metal or fixed charge, and the layer was put at the interface by hand. The potentials have no explicit long-range electrostatics. PET-MAD's energies favour large dipoles more than r²SCAN's do, so it probably exaggerates differences between layers. The slab's free faces can set its gap. The melt's height is fixed by an assumed volume for each oxide, which the added thickness mostly repeats.", "note": "This is one small glass. Its step scatters from glass to glass by 0.6 to 1.2 V, depending on the layer, so only the mean of many is a prediction. A state's shares are as the DFT code divides it among the atoms, and another division would give other shares.", "zero_of_the_shifts": "The blank only adds HfO₂ to HfO₂, which should shift nothing, yet its vacuum step lies 0.26 ± 0.05 V from that of the stack with no layer, for an unknown cause. So the zero of these shifts is unsure by about that much, and those from the blank were mostly more negative than the measured ones.", "threshold_shift_of_all_cells_V": {"mean": 0.172, "standard_error": 0.075, "cells": 128, "mean_from_the_stack_with_no_layer": 0.437}, "r2SCAN": {"vacuum_step_hafnia_less_silica_eV": -0.871, "slab_gap_eV": 4.301, "highest_filled_state_shares": {"O": 0.96, "Si": 0.0, "Hf": 0.04, "Ta": 0.0, "Be": 0.0}, "lowest_empty_state_shares": {"O": 0.39, "Si": 0.0, "Hf": 0.58, "Ta": 0.02, "Be": 0.0}, "threshold_shift_V": -0.524, "largest_force_left_eV_per_angstrom": 0.098, "dopants": {"Be": {"effective_coordination_number": 3.38, "oxygen_bond_angstrom": 1.591, "share_of_its_oxygens_on_Si": 0.24, "share_of_its_oxygens_on_Hf": 0.76}, "Ta": {"effective_coordination_number": 4.4, "oxygen_bond_angstrom": 1.887, "share_of_its_oxygens_on_Si": 0.22, "share_of_its_oxygens_on_Hf": 0.67}}, "Si_O_Si_bridges": 44, "oxygens_on_one_Si": 8, "O_O_bonds": 0}, "structure_from_the_learned_potentials": {"cell_angstrom": [10.5, 10.5, 28.0], "elements": "O O Si O Si O O O O O Si Si O O O O O O O Si O O Si O O O O O Si O O O O Si O Si O Si O O Si O O O Si O O O Si O Si Si Si Si Si O O O O O O O O O Si Si Si Si O Si O Si O O O Hf O O O O O O O Hf Hf O O O O O Hf Hf O O O O O O Hf Hf O O Hf O Hf O O Hf Hf O Hf Hf O O Hf O Hf O O Hf O O O O O O Hf O Hf O O Hf O O O Hf O Hf Hf O O Hf Hf O O Ta Be O Be O O O O Be O O O O O Be Be Be Ta", "tags": "1110110010000111110001001100101010111010100110110100000000110000011111112122121211122221112122111121111112211221122212222121222211221112112221121111111111111111111", "positions_angstrom": [[0.171, 2.902, 12.687], [10.215, 4.61, 9.418], [1.1, 0.674, 9.104], [2.556, 7.418, 8.634], [0.036, 1.788, 11.553], [7.673, 1.915, 13.904], [2.048, 0.667, 7.807], [3.734, 3.728, 5.874], [1.288, 9.649, 9.715], [0.396, 8.59, 7.59], [4.088, 7.032, 8.284], [5.14, 9.681, 6.755], [4.251, 5.845, 7.196], [1.25, 1.682, 10.387], [4.34, 9.806, 14.773], [7.82, 3.964, 12.345], [0.248, 7.229, 9.815], [10.031, 5.364, 13.96], [7.866, 5.01, 7.485], [4.957, 4.532, 6.558], [5.914, 10.472, 7.956], [8.163, 10.496, 9.315], [1.022, 4.642, 8.447], [4.654, 8.32, 7.494], [5.442, 3.296, 13.168], [6.339, 9.042, 10.166], [7.579, 8.41, 7.785], [7.849, 2.363, 8.224], [7.014, 3.349, 13.612], [9.134, 9.117, 5.713], [7.3, 4.326, 14.863], [1.551, 3.405, 7.536], [7.117, 4.286, 9.836], [1.189, 8.236, 8.938], [3.534, 1.543, 13.557], [10.192, 5.872, 10.446], [4.837, 8.041, 11.936], [7.139, 3.821, 8.304], [3.386, 6.036, 11.62], [9.204, 5.132, 5.342], [2.382, 4.869, 11.198], [6.347, 9.361, 5.679], [3.873, 10.435, 6.082], [2.224, 4.792, 9.577], [6.022, 9.154, 11.764], [7.524, 7.031, 5.598], [6.124, 5.813, 11.702], [10.204, 1.112, 8.396], [2.306, 0.413, 6.224], [5.204, 10.48, 12.284], [7.704, 5.474, 5.936], [7.001, 9.549, 8.78], [0.225, 5.644, 5.729], [2.143, 3.384, 5.994], [7.676, 8.526, 6.16], [5.615, 3.677, 7.775], [6.231, 4.824, 5.53], [2.024, 1.841, 5.49], [4.908, 6.645, 9.593], [9.181, 2.017, 10.633], [0.423, 7.21, 5.273], [0.58, 5.734, 7.323], [1.295, 9.807, 5.558], [1.266, 4.502, 5.165], [0.193, 8.676, 5.998], [4.827, 6.631, 11.211], [7.432, 5.015, 11.215], [8.82, 1.441, 9.158], [8.738, 6.012, 11.087], [3.84, 3.092, 13.297], [2.595, 9.803, 12.725], [3.94, 10.493, 13.321], [9.095, 6.867, 21.001], [2.115, 10.223, 17.155], [7.346, 9.62, 22.774], [5.598, 8.331, 22.395], [1.673, 8.935, 14.971], [2.1, 4.347, 20.811], [3.963, 5.662, 19.153], [3.85, 1.937, 22.833], [3.95, 6.717, 15.486], [5.448, 8.354, 16.547], [3.364, 3.927, 14.597], [9.102, 3.089, 22.399], [0.347, 0.503, 21.3], [5.604, 4.339, 20.814], [0.351, 1.937, 22.828], [1.802, 2.531, 17.69], [5.358, 0.074, 17.152], [3.941, 0.894, 19.153], [9.096, 8.332, 22.393], [8.93, 1.246, 18.483], [3.843, 9.622, 22.769], [7.347, 7.18, 22.821], [7.167, 0.375, 19.176], [10.47, 3.286, 15.445], [3.739, 8.239, 18.405], [7.665, 5.491, 19.184], [7.347, 5.748, 21.294], [3.878, 4.854, 16.22], [7.26, 7.994, 18.575], [9.719, 0.371, 16.903], [3.328, 8.544, 16.246], [7.53, 1.62, 16.899], [0.186, 9.056, 16.512], [3.845, 7.182, 22.82], [3.847, 4.377, 22.766], [0.358, 4.02, 17.178], [5.845, 1.719, 18.155], [0.343, 9.623, 22.765], [3.846, 5.75, 21.294], [5.798, 4.804, 18.671], [7.095, 3.107, 19.021], [7.352, 1.935, 22.836], [3.848, 0.503, 21.307], [0.349, 4.378, 22.762], [2.216, 6.68, 18.649], [5.601, 9.59, 20.816], [2.098, 6.87, 20.997], [5.602, 3.086, 22.401], [2.1, 1.618, 21.012], [10.25, 8.584, 18.434], [5.597, 6.864, 21.004], [0.024, 0.292, 12.2], [2.095, 9.593, 20.811], [9.1, 4.342, 20.811], [2.1, 3.089, 22.397], [5.601, 1.614, 21.019], [8.399, 0.712, 15.258], [0.355, 0.716, 19.226], [9.098, 1.618, 21.015], [7.349, 0.501, 21.308], [0.351, 5.942, 19.106], [9.235, 7.66, 16.24], [9.596, 3.14, 18.503], [2.096, 8.334, 22.39], [0.297, 7.744, 12.788], [5.65, 9.036, 18.566], [0.347, 5.752, 21.289], [7.352, 4.376, 22.769], [9.092, 9.593, 20.814], [9.045, 7.08, 18.298], [8.504, 5.874, 15.224], [0.348, 7.182, 22.816], [2.955, 3.584, 11.986], [2.108, 0.96, 18.512], [5.671, 9.772, 15.793], [0.837, 5.447, 11.648], [0.261, 6.248, 12.972], [6.931, 7.098, 14.807], [4.812, 3.369, 17.546], [5.748, 5.681, 16.87], [1.674, 7.59, 16.993], [5.686, 6.96, 15.861], [7.264, 8.815, 12.69], [9.248, 5.33, 17.004], [7.083, 9.788, 15.12], [9.906, 9.93, 14.611], [2.168, 5.102, 17.204], [7.157, 8.514, 14.167], [10.417, 3.715, 13.961], [8.461, 3.999, 19.299], [0.798, 9.437, 13.302]]}, "structure_after_r2SCAN": {"cell_angstrom": [10.5, 10.5, 28.0], "elements": "O O Si O Si O O O O O Si Si O O O O O O O Si O O Si O O O O O Si O O O O Si O Si O Si O O Si O O O Si O O O Si O Si Si Si Si Si O O O O O O O O O Si Si Si Si O Si O Si O O O Hf O O O O O O O Hf Hf O O O O O Hf Hf O O O O O O Hf Hf O O Hf O Hf O O Hf Hf O Hf Hf O O Hf O Hf O O Hf O O O O O O Hf O Hf O O Hf O O O Hf O Hf Hf O O Hf Hf O O Ta Be O Be O O O O Be O O O O O Be Be Be Ta", "tags": "1110110010000111110001001100101010111010100110110100000000110000011111112122121211122221112122111121111112211221122212222121222211221112112221121111111111111111111", "positions_angstrom": [[0.13, 2.897, 12.676], [10.205, 4.593, 9.402], [1.089, 0.666, 9.1], [2.556, 7.418, 8.634], [-0.01, 1.799, 11.532], [7.539, 1.802, 13.827], [2.048, 0.667, 7.807], [3.734, 3.728, 5.874], [1.282, 9.646, 9.715], [0.396, 8.59, 7.59], [4.088, 7.032, 8.284], [5.14, 9.681, 6.755], [4.251, 5.845, 7.196], [1.215, 1.681, 10.378], [4.212, 9.676, 14.625], [7.755, 3.903, 12.333], [0.24, 7.214, 9.797], [9.888, 5.322, 13.914], [7.866, 5.01, 7.485], [4.957, 4.532, 6.558], [5.914, 10.472, 7.956], [8.144, 10.498, 9.348], [1.022, 4.642, 8.447], [4.654, 8.32, 7.494], [5.337, 3.187, 13.059], [6.301, 9.003, 10.125], [7.579, 8.41, 7.785], [7.849, 2.363, 8.224], [6.895, 3.243, 13.546], [9.134, 9.117, 5.713], [7.135, 4.205, 14.817], [1.551, 3.405, 7.536], [7.101, 4.285, 9.829], [1.189, 8.236, 8.938], [3.414, 1.446, 13.489], [10.176, 5.858, 10.427], [4.77, 8.004, 11.896], [7.139, 3.821, 8.304], [3.375, 5.959, 11.648], [9.204, 5.132, 5.342], [2.344, 4.833, 11.192], [6.347, 9.361, 5.679], [3.873, 10.435, 6.082], [2.214, 4.805, 9.569], [5.952, 9.116, 11.711], [7.524, 7.031, 5.598], [6.109, 5.791, 11.706], [10.186, 1.078, 8.387], [2.306, 0.413, 6.224], [5.1, 10.435, 12.189], [7.704, 5.474, 5.936], [7.001, 9.549, 8.78], [0.225, 5.644, 5.729], [2.143, 3.384, 5.994], [7.676, 8.526, 6.16], [5.615, 3.677, 7.775], [6.231, 4.824, 5.53], [2.024, 1.841, 5.49], [4.881, 6.6, 9.595], [9.156, 2.061, 10.601], [0.423, 7.21, 5.273], [0.58, 5.734, 7.323], [1.295, 9.807, 5.558], [1.266, 4.502, 5.165], [0.193, 8.676, 5.998], [4.796, 6.576, 11.212], [7.412, 4.987, 11.22], [8.808, 1.436, 9.152], [8.725, 5.974, 11.083], [3.738, 2.991, 13.216], [2.467, 9.729, 12.59], [3.816, 10.402, 13.202], [8.768, 6.675, 20.864], [1.814, 10.096, 17.124], [7.019, 9.428, 22.638], [5.271, 8.139, 22.258], [1.534, 9.021, 14.877], [1.773, 4.155, 20.674], [3.615, 5.571, 19.019], [3.522, 1.745, 22.697], [3.79, 6.649, 15.325], [5.3, 8.229, 16.448], [3.233, 3.837, 14.492], [8.775, 2.897, 22.262], [0.02, 0.311, 21.164], [5.276, 4.147, 20.678], [0.024, 1.745, 22.691], [1.496, 2.421, 17.65], [5.056, -0.048, 16.997], [3.651, 0.768, 19.033], [8.769, 8.14, 22.256], [8.586, 1.108, 18.397], [3.516, 9.43, 22.632], [7.02, 6.988, 22.685], [6.798, 0.208, 19.036], [10.253, 3.26, 15.424], [3.485, 8.146, 18.24], [7.349, 5.334, 19.055], [7.02, 5.556, 21.158], [3.601, 4.814, 16.114], [7.094, 7.906, 18.512], [9.355, 0.052, 16.917], [3.179, 8.467, 16.119], [7.263, 1.485, 16.787], [0.038, 8.906, 16.416], [3.518, 6.99, 22.684], [3.52, 4.185, 22.63], [0.108, 3.938, 17.204], [5.517, 1.609, 17.991], [0.016, 9.431, 22.629], [3.519, 5.558, 21.158], [5.448, 4.684, 18.559], [6.766, 2.94, 18.908], [7.024, 1.743, 22.699], [3.521, 0.311, 21.17], [0.022, 4.186, 22.626], [1.817, 6.694, 18.468], [5.274, 9.398, 20.68], [1.771, 6.678, 20.86], [5.275, 2.894, 22.265], [1.773, 1.426, 20.876], [10.439, 8.103, 18.4], [5.27, 6.672, 20.868], [-0.093, 0.294, 12.144], [1.768, 9.401, 20.674], [8.773, 4.15, 20.675], [1.773, 2.897, 22.26], [5.274, 1.422, 20.883], [8.21, 0.57, 15.192], [0.019, 0.556, 19.112], [8.771, 1.426, 20.878], [7.022, 0.309, 21.171], [0.067, 5.595, 18.966], [9.032, 7.564, 16.233], [9.26, 2.979, 18.399], [1.769, 8.142, 22.254], [0.17, 7.687, 12.742], [5.453, 8.918, 18.44], [0.02, 5.56, 21.152], [7.025, 4.184, 22.633], [8.764, 9.401, 20.678], [8.835, 6.897, 18.252], [8.322, 5.759, 15.156], [0.021, 6.99, 22.68], [2.883, 3.497, 11.899], [1.796, 0.847, 18.466], [5.485, 9.642, 15.686], [0.806, 5.423, 11.637], [0.146, 6.198, 12.946], [6.769, 6.984, 14.719], [4.498, 3.267, 17.405], [5.484, 5.579, 16.778], [1.534, 7.429, 16.649], [5.485, 6.836, 15.746], [7.185, 8.752, 12.638], [8.947, 5.22, 16.957], [6.899, 9.668, 15.041], [9.747, 9.843, 14.535], [1.877, 5.036, 17.071], [7.016, 8.402, 14.101], [10.282, 3.686, 13.947], [8.113, 3.835, 19.166], [0.664, 9.397, 13.21]]}, "run_times": ["melt and quench of 2 cells with the learned potential PET-MAD, 64 runs (163 atoms): 3,108 to 7,064 s each on 4 vCPUs (AMD EPYC).", "r²SCAN relaxation, 128 runs (163 atoms): 104 to 1,560 s each on 16 vCPUs (AMD EPYC, Intel Xeon).", "HSE06 single point, 4 runs (163 atoms): 369 to 661 s each on 16 vCPUs (AMD EPYC, Intel Xeon)."]}